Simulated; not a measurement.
{"formula": "BaCaHg2F8", "space_group": "I-4m2", "property": "effective masses", "method": {"name": "r²SCAN without spin–orbit coupling or phonons, as the bare bands' conductivity masses, averaged over each edge's carriers at 300 K", "program": "The DFT code and BoltzTraP2 26.3.1", "known_error": "We have no test on bands as narrow as its holes', whose masses depend strongly on the functional, and whose real carriers often hop as small polarons, while in our tests the electrons' masses of 12 semiconductors were 8% off HSE06's."}, "notes": ["A carrier's mass is the harmonic mean over directions.", "The distance to the next band is the least at one k-point, among the states within 0.1 eV of the edge.", "Spin–orbit coupling on its heavy atoms can change the masses markedly.", "The remaining notes are on the crystal's structure and ground state.", "The gap of a halide in r²SCAN is typically 25 to 35% too narrow, by our tests.", "With spin–orbit coupling a gap in r²SCAN is usually too narrow, so it needn't be nearer the real one than the gap without."], "values": {"electron_mass_mₑ": 0.57, "electron_masses_by_direction_mₑ": {"in the ab plane": 0.57, "along c": 0.56}, "electron_density_of_states_mass_mₑ": 0.56, "effective_density_of_conduction_states_at_300_K_per_cm3": 1e+19, "conduction_bottom_at": "Γ", "distance_to_the_next_conduction_band_eV": 2.41, "hole_mass_mₑ": 6.4, "hole_masses_by_direction_mₑ": {"in the ab plane": 5.7, "along c": 8.4}, "hole_density_of_states_mass_mₑ": 8.3, "effective_density_of_valence_states_at_300_K_per_cm3": 6e+20, "valence_top_at": "Γ", "distance_to_the_next_valence_band_eV": 0.0}, "structure": {"cell": {"a": 5.683, "c": 11.388}, "sites": [["Ba", "2a", 0, 0, 0], ["Ca", "2c", 0, 0.5, 0.25], ["Hg", "2b", 0, 0, 0.5], ["Hg", "2d", 0, 0.5, 0.75], ["F", "16j", 0.2336, 0.2403, 0.3673]], "relaxed_in": "r²SCAN", "starting_structure": "a calculated one from the Alexandria database"}, "ground_state": {"method": "r²SCAN", "program": "dft", "energy_above_hull_meV_per_atom": 41, "magnetic_order": "none"}, "run_times": {"this_property": ["r²SCAN single point with band energies, 2 runs (12 atoms, 75 k-points): 19 s (bands at 99 k-points) and 26 s (bands at 38 k-points) on 4 vCPUs.", "r²SCAN single point with band energies, 3 runs (12 atoms, 75 k-points): from 13 s to 38 s (both of those: bands at 320 k-points) on 16 vCPUs, summing to 73 s.", "BoltzTraP2, band interpolation and Boltzmann transport (12 atoms, 6 bands, 273 irreducible k-points): 6 s on 4 vCPUs (AMD EPYC).", "Together these used 23 vCPU-minutes."]}}